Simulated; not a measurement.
{"formula": "CdTe", "space_group": "F-43m", "property": "point defect", "of": {"defect": "Cr on Cd's site"}, "method": {"name": "HSE06 supercell at one k-point, with the atoms relaxed from where r²SCAN+rVV10 left them after a search in PBEsol, and corrected for its size, with r²SCAN+rVV10's changes of energy in a larger supercell of 128 atoms", "program": "VASP 6.6.1, with our DFT code for the band gap and the permittivities, and pydefect 0.10.1 for the correction", "known_error": "Twelve levels of V to Ni in five semiconductors, none an oxide or halide, lay 0.2 eV too near the valence band on average and up to 0.75; those tests had no larger supercell and no relaxation in the hybrid."}, "notes": ["Charges from +4 to −2 were calculated, in a supercell of 54 atoms whose images lie 13.8 Å apart. There, at one mean-value k-point, away from Γ, VASP relaxed 37 defect structures with PBEsol, and then, with r²SCAN+rVV10, the best at each charge that the defect held. A relaxation stops, often at its first step in the second functional, once it is predicted to gain under 4 meV more in the first or 8 meV in the second, and that gain is counted. One that runs out of steps may have up to 50 meV left. The size correction (after Kumagai and Oba) uses a static permittivity of 10.5.", "Where Cr has a partly filled d or f shell, its levels are less sure, since its starting structures and spins are r²SCAN's, and a hybrid too can misplace such a shell.", "The remaining notes are on the crystal's structure and ground state.", "Without spin–orbit coupling, a narrow gap in r²SCAN+rVV10 of a compound of Sb, Te, Hg or Tl can be too wide as well as too narrow.", "With spin–orbit coupling a gap in r²SCAN+rVV10 is usually too narrow, so it needn't be nearer the real one than the gap without."], "caution": "Some of these results are doubtful; see the notes after them.", "values": {"host_band_gap_eV": 1.57, "stable_charges": [1, 0, -1], "transition_levels": [{"charges": "+1/0", "above_valence_band_eV": 0.1, "below_conduction_band_eV": 1.47}, {"charges": "0/-1", "above_valence_band_eV": 1.33, "below_conduction_band_eV": 0.24}], "capture_of_a_carrier": {"charge_before": -1, "captures": "hole", "zero_phonon_line_eV": 1.33, "relaxation_energy_eV": 0.16, "mean_phonon_energy_meV": 17, "huang_rhys_factor": 9.3, "classical_barrier_to_nonradiative_capture_eV": 2.23, "emission_peak_if_radiative_eV": 1.18, "emission_width_at_300_K_eV": 0.21}}, "measured": ["Measured on CdTe (F-43m): defect level above the valence band 1.3 eV (for Cr, single acceptor (0/-))."], "structure": {"cell": {"a": 6.52}, "sites": [["Cd", "4a", 0, 0, 0], ["Te", "4c", 0.25, 0.25, 0.25]], "relaxed_in": "r²SCAN+rVV10", "starting_structure": "a measured one from the Crystallography Open Database"}, "ground_state": {"method": "r²SCAN+rVV10", "program": "our DFT code", "energy_above_hull_meV_per_atom": 0, "magnetic_order": "none"}, "notes_on_the_results": {"notes": ["VASP then relaxed the perfect cell and six of the defect's structures in HSE06, on the same lattice but without dispersion forces. The perfect cell's atoms hardly moved. The valence-band top is the perfect cell's highest level, moved by r²SCAN's step from its k-point to the true top, and the gap of 1.6 eV is HSE06's by our DFT code. These values leave out spin–orbit coupling, which narrows the ground state's gap by 0.26 eV.", "With r²SCAN+rVV10, VASP also relaxed the states that are stable or nearly so in a larger supercell, of 128 atoms whose images lie 18.4 Å apart, and corrected them likewise. That changed their energies by +0.03 eV at +1, +0.04 eV at 0 and −0.02 eV at −1. HSE06 wasn't run in that cell, and its energies at those charges are given the same changes.", "As the Fermi level rises through the gap, the defect's charge goes from +1 to 0, then −1. (+1/0) lies 0.10 eV above the valence-band top and 1.47 eV below the conduction-band bottom. (0/−1) lies 1.33 eV above the valence-band top and 0.24 eV below the conduction-band bottom.", "Counting from the valence-band top, the study from r²SCAN+rVV10's energies, in the same gap, has (+1/0) at 0.39 eV; (0/−1) at 1.26 eV.", "At a charge of +1, with three unpaired electrons and 83% of the atoms' spin on one Cr, it has 4 Te at 2.69 Å, where Cd had 4 Te at 2.82 Å. At a charge of 0, with four unpaired electrons and 94% of the atoms' spin on one Cr, it has 4 Te at 2.73 to 2.77 Å, where Cd had 4 Te at 2.82 Å. At a charge of −1, with five unpaired electrons and 94% of the atoms' spin on one Cr, it has 4 Te at 2.76 Å, where Cd had 4 Te at 2.82 Å.", "In HSE06 some of the charge is in a band at a charge of +4, so that state is left out.", "The defect's own relaxation in HSE06 gained 0.01 eV at +2, 0.00 eV at +1, 0.01 eV at 0, 0.02 eV at −1 and 0.04 eV at −2.", "At a charge of −1 the defect can capture a hole from the valence-band top, which frees 1.33 eV. The atoms then move, by 2.3 amu^½ Å in mass-weighted distance, and give 0.16 eV to phonons, so the emission peaks at 1.18 eV. Of that relaxation, 0.06 eV is the correction for the cell's size, mostly for the ions' polarisation beyond it. The motion and its forces are only those within the cell. By the forces that set off that motion, the phonons' mean energy is 17 meV, and so the Huang–Rhys factor is 9.3. That makes the band 0.12 eV wide at half its height in the cold, and 0.21 eV at 300 K. The two states' parabolas cross 2.2 eV up, which is the classical barrier to capture without light. Any error in HSE06's gap passes into these energies. Stiff modes rule the phonons' mean energy, so the Huang–Rhys factor is a lower bound. This isn't the light of a transition within Cr's own d or f shells, which wasn't calculated. In our one test, HSE06 put the emission of C in GaN 0.6 eV too low.", "Places off the site weren't searched at a charge of +4, and so small an ion may lie lower at one. Only the nearest neighbours are listed, so longer bonds may be left out.", "The level (+1/0) lies so near the valence-band top that the charge +1 may not be stable."]}, "run_times": {"this_property": ["Our DFT code, r²SCAN single point, 2 runs (2 atoms): 2 s (5×5×5 k-mesh) and 3 s (8×8×8 k-mesh) on 4 vCPUs (Intel Xeon 6975P-C).", "Our DFT code, r²SCAN single point with band energies, 3 runs (2 atoms): from 3 s (7×7×7 k-mesh, bands at 4 k-points) to 5 s (5×5×5 k-mesh, bands at 2 k-points) on 4 vCPUs, summing to 12 s.", "Our DFT code, HSE06 single point (2 atoms, 6×6×6 k-mesh): 4 s on 16 vCPUs (AMD EPYC).", "Our DFT code, r²SCAN DFPT Γ-point phonons, permittivity and Born charges with their ground state (2 atoms, 7×7×7 k-mesh, 10×10×10 k-mesh for the density and further k-points of its own for the field's response): 36 s on 4 vCPUs (AMD EPYC).", "pydefect, finite-size charge corrections, 43 runs: 2 to 3 s each on 4 vCPUs, summing to 88 s.", "Its runs, timed or not, include those on the perfect crystal, and the semilocal search for the defect's structures."]}}